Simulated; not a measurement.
{"formula": "Cs5Pb2S4", "space_group": "C2/m", "property": "relaxed structure and formation energy", "method": {"name": "r²SCAN+rVV10", "program": "our DFT code"}, "notes": ["The values with spin–orbit coupling rest on a further run, with no atom moved. All the others leave it out. In our tests on six compounds, our DFT code and VASP differed by 0.01 eV per atom on average in the coupling's effect on the formation energy.", "The hull is built from a list of measured and predicted phases of these elements, in the same method. Most of those were relaxed by a learned potential and then loosely by DFT, which in a few left the potential's cell as it was.", "Without spin–orbit coupling, which lowers free atoms of Tl, Pb, Bi and Po, the cohesive energy is too high.", "The states at the Fermi level are averaged over about 0.1 eV.", "A label such as Cs1 counts that element's sites, in the structure's order.", "The formation energy is relative to bcc Cs, fcc Pb and orthorhombic S₈."], "caution": "Some of these results are doubtful; see the notes after them.", "values": {"formation_energy_eV_per_atom": -1.033, "energy_above_hull_meV_per_atom": 77, "cohesive_energy_eV_per_atom": 3.07, "band_gap_eV": 0.0, "states_at_fermi_level_per_eV_per_atom": 0.06, "unenhanced_sommerfeld_coefficient_mJ_per_K2_per_mol_of_atoms": 0.15, "density_g_per_cm3": 4.72, "volume_Å3_per_atom": 38.6, "magnetic_order": "none", "formation_energy_with_spin_orbit_eV_per_atom": -1.016, "band_gap_with_spin_orbit_eV": 0.0, "states_at_fermi_level_with_spin_orbit_per_eV_per_atom": 0.07, "dimensions_of_bonding": 3, "is_polar": false, "nearest_neighbours_Å": {"Pb–S": 2.6, "Cs–S": 3.32}, "neighbours": {"Cs1": "4 S at 3.60 Å [CsS₄ square]", "Cs2": "5 S (2 at 3.32, 1 at 3.35 and 2 at 3.89 Å) and 3 Cs (2 at 3.75 and 1 at 3.83 Å) [1 more S at 4.51 Å]", "Cs3": "4 S (2 at 3.40, 1 at 3.49 and 1 at 3.60 Å) [CsS₄, with angles of 91, 95, 120 and 130°]", "Pb": "3 S (1 at 2.60 and 2 at 2.91 Å) [distorted PbS₃ trigonal pyramid]", "S1": "1 Pb at 2.60 Å and 5 Cs (2 at 3.32, 2 at 3.40 and 1 at 3.49 Å)", "S2": "2 Pb at 2.91 Å (119° apart) and 6 Cs (1 at 3.35, 3 at 3.60 and 2 at 3.89 Å)"}, "shortest_distances_of_other_pairs_Å": {"Pb–Pb": 3.59, "Cs–Pb": 3.8}, "lowest_mixture_of_other_formulas": [{"formula": "Cs6Pb2S5", "space_group": "P-1", "share_of_atoms": 0.591, "formation_energy_eV_per_atom": -1.154, "structure_is_by_analogy": true}, {"formula": "Cs4PbS3", "space_group": "P2_1", "share_of_atoms": 0.364, "formation_energy_eV_per_atom": -1.176, "structure_is_by_analogy": true}, {"formula": "Pb", "share_of_atoms": 0.045}], "energy_above_that_mixture_meV_per_atom": 77}, "structure": {"cell": {"a": 18.253, "b": 5.023, "c": 10.14, "beta": 114.02}, "sites": [["Cs", "2a", 0, 0, 0], ["Cs", "4i", 0.2275, 0, 0.1158], ["Cs", "4i", 0.3737, 0, 0.5918], ["Pb", "4i", 0.0652, 0, 0.6884], ["S", "4i", 0.1987, 0, 0.6529], ["S", "4i", 0.4192, 0, 0.1573]], "relaxed_in": "r²SCAN+rVV10", "before_relaxation": {"source": "a calculated one from the Alexandria database", "space_group": "C2/m", "cell": {"a": 18.506, "b": 4.967, "c": 11.614, "beta": 98.52}, "sites": [["Cs", "2a", 0, 0, 0], ["Cs", "4i", 0.3008, 0, 0.1708], ["Cs", "4i", 0.3549, 0, 0.5718], ["Pb", "4i", 0.0338, 0, 0.6581], ["S", "4i", 0.176, 0, 0.6422], ["S", "4i", 0.4796, 0, 0.2193]]}}, "notes_on_the_results": {"notes": ["DFT reaches this structure both by itself and after a learned potential has taken the relaxation's first steps. No distortion of lower symmetry was looked for, except any that an order of spins or orbitals brings, so the crystal may be unstable against one.", "The crystal's relaxation moved far from the starting structure.", "Through its 3 S, Pb shares corners with 2 Pb (Pb–S–Pb 119°). That count leaves out Cs.", "No moments survive from a start with parallel spins."], "on_the_method": {"known_error": "On compounds with a large volume per atom in our tests, it missed measured formation enthalpies by 0.06 eV per atom and volumes by 1.7% on average. Its competing phases and elements may have used any of our builds. Put on one zero, their energies agreed within 0.13 meV per atom in nine of ten, but about one magnetic run in fifty ended in another state."}}, "run_times": {"relaxation_and_ground_state": ["The learned potential PET-MAD, first guess at the structure, which DFT may not use (11 atoms): 15 s on 4 vCPUs (AMD EPYC).", "Our DFT code, r²SCAN+rVV10 single point, 2 runs (11 atoms, 25 k-points, spin-polarised): 8 to 9 s each on 4 vCPUs (AMD EPYC).", "Our DFT code, r²SCAN+rVV10 single point, 2 runs (11 atoms, 96 k-points, light settings): 5 s and 6 s (spin-polarised) on 16 vCPUs.", "Our DFT code, r²SCAN+rVV10 relaxation, 5 runs (11 atoms): from 6 s (48 k-points, 2 steps) to 52 s (80 k-points, spin-polarised, 21 steps) on 16 vCPUs, summing to 99 s.", "Our DFT code, r²SCAN+rVV10 single point with band energies (11 atoms, 108 k-points, bands at 178 k-points): 8 s on 16 vCPUs (AMD EPYC).", "Our DFT code, r²SCAN+rVV10 single point with density of states (11 atoms, 48 k-points, 384-point k-mesh for the density of states): 11 s on 16 vCPUs (AMD EPYC).", "Our DFT code, r²SCAN+rVV10+SOC single point with density of states (11 atoms, 48 k-points, 384-point k-mesh for the density of states): 26 s on 16 vCPUs (AMD EPYC).", "Together these used 43 vCPU-minutes."]}}